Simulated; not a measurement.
{"formula": "Sc4NiRu", "space_group": "P4/mmm", "property": "relaxed structure and formation energy", "method": {"name": "r²SCAN", "program": "dft", "known_error": "On magnetic metals in our tests, it missed measured formation enthalpies by 0.08 eV per atom and volumes by 2% on average. Its competing phases and elements may have used any of our builds. Put on one zero, their energies agreed within 0.13 meV per atom in nine of ten, but about one magnetic run in fifty ended in another state."}, "notes": ["A learned potential took the relaxation's first steps, and DFT finished it. No distortion of lower symmetry was looked for, except any that an order of spins or orbitals brings, so the crystal may be unstable against one.", "The hull is built from a list of measured and predicted phases of these elements, in the same method. Most of those were relaxed by a learned potential and then loosely by DFT, which in a few left the potential's cell as it was.", "In our tests the cohesive energies of 22 transition metals missed by 0.4 eV per atom on average, and a compound carries its elements' errors in proportion.", "The states at the Fermi level are averaged over about 0.1 eV.", "A label such as Sc1 counts that element's sites, in the structure's order.", "The formation energy is relative to hcp Sc (ferromagnetic in r²SCAN, unlike the real metal; the moments lower that metal by about 40 meV per Sc atom), ferromagnetic fcc Ni and hcp Ru.", "Our list of phases has no other structure of this formula, so none was compared."], "caution": "Some of these results are doubtful; see the notes after them.", "structure": {"cell": {"a": 3.196, "c": 11.513}, "sites": [["Sc", "2g", 0, 0, 0.3671], ["Sc", "2h", 0.5, 0.5, 0.1305], ["Ni", "1a", 0, 0, 0], ["Ru", "1d", 0.5, 0.5, 0.5]], "relaxed_in": "r²SCAN", "before_relaxation": {"source": "a calculated one from the Alexandria database", "space_group": "P4/mmm", "cell": {"a": 3.208, "c": 11.522}, "sites": [["Sc", "2g", 0, 0, 0.3658], ["Sc", "2h", 0.5, 0.5, 0.1317], ["Ni", "1a", 0, 0, 0], ["Ru", "1d", 0.5, 0.5, 0.5]]}}, "values": {"formation_energy_eV_per_atom": -0.385, "energy_above_hull_meV_per_atom": 37, "cohesive_energy_eV_per_atom": 4.89, "band_gap_eV": 0.0, "states_at_fermi_level_per_eV_per_atom": 0.47, "unenhanced_sommerfeld_coefficient_mJ_per_K2_per_mol_of_atoms": 1.12, "density_g_per_cm3": 4.8, "volume_Å3_per_atom": 19.6, "magnetic_order": "antiferromagnetic", "kind_of_order_is_decided_in_this_method": true, "net_moment_μB_per_formula_unit": 0.0, "dimensions_of_bonding": 3, "is_polar": false, "nearest_neighbours_Å": {"Sc–Ni": 2.71, "Sc–Ru": 2.73}, "neighbours": {"Sc1": "4 Ru at 2.73 Å and 9 Sc (1 at 3.06, 4 at 3.20 and 4 at 3.54 Å)", "Sc2": "4 Ni at 2.71 Å and 9 Sc (1 at 3.01, 4 at 3.20 and 4 at 3.54 Å)", "Ni": "8 Sc at 2.71 Å [cube]", "Ru": "8 Sc at 2.73 Å and 4 Ru at 3.20 Å"}, "shortest_distances_of_other_pairs_Å": {"Ni–Ni": 3.2}, "lowest_mixture_of_other_formulas": [{"formula": "Sc2Ru", "space_group": "I4/mmm", "share_of_atoms": 0.5, "formation_energy_eV_per_atom": -0.506, "structure_is_from": "OQMD"}, {"formula": "Sc2Ni", "space_group": "Pnma", "share_of_atoms": 0.5, "formation_energy_eV_per_atom": -0.337, "structure_is_by_analogy": true}], "energy_above_that_mixture_meV_per_atom": 37}, "notes_on_the_results": {"notes": ["Only some starts reach its moments, and DFT often gives such a metal moments that the real one lacks, so this one's may not be real."]}, "run_times": {"relaxation_and_ground_state": ["The learned potential PET-OMat, first guess at the structure, which DFT may not use (6 atoms): 11 s on 4 vCPUs (AMD EPYC).", "r²SCAN single point, 21 runs: from 7 s (6 atoms, 72 k-points, spin-polarised) to 50 s (12 atoms, 128 k-points, spin-polarised, light settings) on 4 vCPUs (AMD EPYC), summing to 7.3 min.", "r²SCAN single point (12 atoms, 484 k-points, spin-polarised): 30 s on 16 vCPUs (AMD EPYC).", "r²SCAN relaxation (6 atoms, 324 k-points, 7 steps): 19 s on 4 vCPUs (AMD EPYC).", "r²SCAN single point with band energies (12 atoms, 484 k-points, bands at 120 k-points, spin-polarised): 39 s on 16 vCPUs (AMD EPYC).", "Together these used 50 vCPU-minutes."]}}